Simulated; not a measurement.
{"material": "amorphous Sb₂₃Ag₁₅Ge₁₄Te₄₈", "family": "infrared chalcogenide glasses", "design": {"base": "Te", "second": "Sb", "second_percent": 23, "third": "Ge", "third_percent": 14, "fourth": "Ag", "fourth_percent": 15}, "nominal_atomic_percent": {"Ag": 15.0, "Ge": 14.0, "Sb": 23.0, "Te": 48.0}, "method": "One cell of this glass, which learned potentials quenched from the melt and DFT then relaxed. One cell's values scatter about the glass's. The melts were cooled under a load, which was chosen to bring six trial glasses near their measured densities. So fast a quench leaves more disorder than a real glass has, and the composition may really crystallise or unmix. VASP then calculated the cells in r²SCAN+rVV10 at one k-point, without spin. A cell counts as relaxed if no force is over 0.15 eV/Å. A learned potential proposes how the ions follow a strain or a field, and directions in which it slides are pinned. That can leave one cell's modulus a fifth too high. The moduli are Voigt's averages, an upper bound. Neighbours are counted within 0.4 Å of the sum of their covalent radii but not across four-membered rings, and their means are over the atoms. The mean bond length averages each kind of bond's median. The formation energy is from the elements' crystals and molecules, whose runs had their own cutoff and k-meshes, with no correction. The electrons' responses are plain r²SCAN's. The spectrum is of independent electrons on a finer mesh, with the empty bands raised by HSE06's shift. Tauc's line is fitted where α is 100,000 to 400,000 per cm. The index is at 1550 nm, from that spectrum alone. The index leaves out the defects' absorption, below the Tauc gap or under 0.25 eV in r²SCAN. A nearly gapless cell's index can be a fifth from the others'.", "check_against_measurements": {"summary": "Against measurements on chalcogenide films and glasses, this method's mean error, and its root-mean-square error in a change, were: density 3% low and 4% (32 cases, and 1 with no value); Young's modulus 14% low and 20% (32 cases); index 7% high and 11% (18 cases); dielectric constant κ 4% high and 24% (8 cases, and 2 with no value); Tauc gap 22% low and 29% (27 cases). Over amorphous materials of all sorts, they were 1% high and 2% for 50 bond lengths, and 1% high and 13% for 53 coordination numbers. Between like materials the Tauc gap did no better than predicting no change. There were too few cases to judge dielectric constant κ. No formation energy or thermal conductivity was compared.", "properties": {"density": {"bar": "met", "least_change_taken_as_resolved": "10%"}, "Young's modulus": {"bar": "missed, with an error in a change of 20%, against a bar of 13% and 44% for predicting no change", "least_change_taken_as_resolved": "22%"}, "refractive index": {"bar": "missed, with an error in a change of 11%, against a bar of 3.5% and 22% for predicting no change", "least_change_taken_as_resolved": "13%"}, "mean bond length": {"bar": "missed, with an error in a change of 2.7% among films, against a bar of 2% and 22% for predicting no change", "least_change_taken_as_resolved": "4%"}, "mean coordination number": {"bar": "missed, with an error in a change of 13% (15% among films), against a bar of 10% and 69% for predicting no change", "least_change_taken_as_resolved": "17%"}}, "failed": {"Tauc gap, between like materials": "an error in a change of 29%, against a bar of 9% and 24% for predicting no change"}}, "atoms_in_the_cell": {"Ag": 15, "Ge": 14, "Sb": 23, "Te": 48}, "density_g_per_cm3": 6.263, "youngs_modulus_gpa": 29.387, "mean_coordination": 3.5, "mean_bond_length_angstrom": 2.826, "formation_energy_ev_per_atom": 0.031, "refractive_index": 5.114, "tauc_gap_ev": 0.42, "bulk_modulus_gpa": 26.35, "shear_modulus_gpa": 11.181, "hse06_gap_between_levels_at_gamma_ev": 0.523, "failures": ["It gave no response to a field. Its gap in r²SCAN is under 0.25 eV, which is too narrow for a finite field."], "structure_from_the_learned_potential": {"cubic_cell_side_angstrom": 14.439, "positions_angstrom": {"Ag": [[8.761, 3.286, 8.373], [5.135, 4.829, 13.12], [11.405, 9.798, 12.779], [12.487, 4.217, 10.64], [1.832, 14.005, 2.252], [10.836, 10.121, 5.767], [13.028, 2.219, 8.563], [3.953, 11.062, 7.532], [10.772, 11.901, 1.623], [2.455, 1.793, 3.979], [7.811, 5.008, 1.849], [6.954, 6.045, 4.288], [0.239, 11.962, 3.501], [9.346, 8.991, 10.719], [13.175, 5.692, 13.036]], "Ge": [[8.618, 9.158, 1.891], [2.873, 5.926, 5.468], [14.037, 5.527, 8.147], [8.35, 10.235, 6.613], [4.998, 2.33, 12.759], [11.048, 12.8, 10.073], [10.806, 0.431, 4.837], [2.308, 13.151, 5.396], [3.559, 8.077, 0.187], [0.586, 2.916, 11.889], [1.713, 6.99, 11.395], [9.815, 2.196, 12.866], [6.968, 13.551, 14.212], [9.552, 6.449, 13.196]], "Sb": [[12.946, 2.75, 3.152], [2.757, 13.687, 13.581], [12.994, 13.846, 8.629], [0.559, 10.258, 10.138], [13.375, 12.489, 13.653], [11.518, 6.606, 4.635], [4.522, 9.269, 4.171], [0.412, 5.606, 2.009], [4.366, 4.585, 1.523], [5.191, 13.642, 10.35], [3.661, 7.341, 9.541], [5.381, 3.648, 7.069], [11.936, 2.55, 5.879], [4.197, 10.395, 1.389], [2.956, 6.823, 2.684], [11.014, 13.825, 12.538], [8.915, 12.544, 8.414], [8.077, 0.706, 7.559], [9.106, 6.525, 7.826], [0.073, 11.605, 7.623], [11.803, 0.084, 2.393], [10.467, 3.867, 1.95], [8.183, 0.69, 4.621]], "Te": [[14.289, 5.184, 4.778], [7.314, 5.019, 9.98], [2.697, 3.369, 6.198], [10.698, 2.157, 10.12], [7.115, 11.579, 10.392], [0.965, 3.394, 9.225], [10.256, 6.215, 10.439], [2.079, 10.465, 5.241], [6.385, 7.586, 1.891], [5.214, 7.505, 12.574], [9.547, 11.742, 13.661], [6.784, 11.863, 1.977], [6.97, 1.057, 11.503], [2.882, 1.299, 11.461], [7.493, 8.72, 8.623], [8.819, 12.41, 3.779], [2.225, 13.45, 8.006], [10.638, 7.127, 1.262], [5.315, 6.524, 6.459], [6.053, 3.468, 3.454], [4.185, 14.048, 3.937], [13.676, 6.882, 10.486], [1.907, 5.0, 13.057], [1.912, 3.12, 1.647], [11.344, 12.904, 6.453], [7.869, 8.564, 13.051], [13.709, 8.193, 3.773], [6.0, 11.25, 5.751], [0.511, 12.846, 11.31], [4.583, 4.14, 9.718], [5.278, 11.733, 13.131], [1.6, 7.306, 7.469], [1.568, 11.366, 1.123], [7.96, 4.357, 13.629], [0.19, 0.488, 0.078], [3.454, 10.197, 10.038], [12.938, 8.163, 14.325], [1.443, 8.954, 13.132], [12.044, 3.386, 14.016], [11.75, 7.864, 7.17], [4.779, 0.837, 0.594], [9.358, 1.223, 1.457], [9.44, 3.82, 5.582], [0.116, 0.072, 4.69], [8.854, 8.17, 4.517], [11.7, 10.277, 10.052], [12.329, 10.615, 3.474], [5.336, 0.308, 7.638]]}}, "structure_relaxed_by_dft": {"cubic_cell_side_angstrom": 14.526, "positions_angstrom": {"Ag": [[8.963, 3.301, 8.227], [4.86, 4.737, 13.25], [11.632, 9.934, 12.791], [13.055, 4.179, 10.845], [1.577, 14.099, 2.263], [11.036, 10.045, 5.709], [13.215, 2.282, 8.427], [4.023, 11.025, 7.531], [10.63, 12.108, 1.677], [2.427, 1.73, 4.061], [7.655, 4.845, 1.917], [6.833, 6.095, 4.285], [0.034, 11.923, 3.463], [9.324, 9.277, 10.851], [13.351, 5.836, 13.16]], "Ge": [[8.654, 9.278, 1.947], [2.952, 5.933, 5.514], [14.265, 5.502, 8.194], [8.441, 10.063, 6.519], [5.105, 2.24, 12.781], [11.036, 12.974, 9.966], [10.877, 0.501, 4.871], [2.341, 13.132, 5.346], [3.43, 8.162, 0.263], [0.805, 2.832, 12.007], [1.834, 7.003, 11.481], [9.859, 2.389, 12.938], [7.014, 13.575, 14.369], [9.048, 6.779, 13.45]], "Sb": [[12.95, 2.774, 2.912], [2.721, 13.798, 13.75], [13.038, 14.006, 8.525], [0.53, 10.446, 10.193], [13.287, 12.767, 13.588], [11.706, 6.61, 4.82], [4.509, 9.26, 4.193], [0.337, 5.643, 2.201], [4.365, 4.468, 1.632], [5.326, 13.525, 10.527], [3.723, 7.412, 9.553], [5.466, 3.556, 7.038], [12.219, 2.64, 5.776], [4.133, 10.503, 1.482], [2.986, 6.81, 2.704], [10.869, 13.989, 12.446], [9.029, 12.552, 8.202], [8.11, 0.7, 7.601], [9.423, 6.345, 8.599], [0.107, 11.751, 7.649], [11.77, 0.14, 2.368], [10.435, 3.925, 1.98], [8.212, 0.701, 4.685]], "Te": [[14.419, 5.264, 5.013], [7.366, 4.519, 10.107], [2.751, 3.346, 6.226], [10.965, 2.596, 10.172], [7.292, 11.491, 10.252], [1.148, 3.374, 9.292], [10.556, 6.622, 11.3], [2.043, 10.448, 5.262], [6.502, 7.609, 1.907], [5.096, 7.464, 12.748], [9.659, 11.763, 13.705], [6.771, 11.919, 2.056], [7.116, 0.911, 11.565], [3.03, 1.159, 11.472], [7.619, 8.516, 8.593], [8.904, 12.523, 3.876], [2.318, 13.51, 7.953], [10.638, 7.319, 0.982], [5.37, 6.54, 6.552], [6.02, 3.387, 3.658], [4.104, 14.069, 3.751], [13.915, 6.892, 10.515], [1.931, 5.006, 13.206], [1.842, 3.123, 1.781], [11.496, 12.922, 6.335], [7.504, 8.941, 13.086], [13.911, 8.226, 3.888], [6.061, 11.23, 5.746], [0.516, 13.037, 11.36], [4.602, 4.136, 9.769], [5.223, 11.903, 13.135], [1.657, 7.385, 7.546], [1.505, 11.447, 1.118], [7.884, 4.46, 13.767], [0.101, 0.59, 0.065], [3.426, 10.273, 10.044], [13.272, 8.336, 14.301], [1.434, 9.083, 13.143], [12.061, 3.58, 14.065], [11.884, 7.907, 7.332], [4.857, 0.838, 0.585], [9.335, 1.329, 1.355], [9.723, 3.963, 5.613], [0.084, 14.464, 4.73], [8.826, 8.162, 4.545], [11.724, 10.456, 10.07], [12.264, 10.462, 3.271], [5.35, 0.502, 7.725]]}}, "run_times": ["melt and quench on the learned potential PET-MAD-S 1.6 (with VASP's single points, to correct its pressure), 6 runs (100 atoms): 4,669 to 4,781 s each on 4 vCPUs (AMD EPYC).", "r²SCAN+rVV10 relaxation in VASP, 6 runs (100 atoms): 673 to 1,951 s each on 16 vCPUs (AMD EPYC).", "r²SCAN response to a field in VASP (100 atoms): 4,956 s on 16 vCPUs (AMD EPYC).", "r²SCAN+rVV10 force constants in VASP (100 atoms): 656 s on 16 vCPUs (Intel Xeon).", "r²SCAN+rVV10 elastic constants in VASP, 6 runs (100 atoms): 1,015 to 3,693 s each on 16 vCPUs (AMD EPYC, Intel Xeon).", "HSE06 levels in VASP, 4 runs (100 atoms): 221 to 337 s each on 16 vCPUs (AMD EPYC, Intel Xeon).", "r²SCAN optical spectrum in VASP, 4 runs (100 atoms): 694 to 2,692 s each on 16 vCPUs (AMD EPYC).", "r²SCAN response to a field in VASP, with no result, 3 runs: 73 to 126 s each on 16 vCPUs (AMD EPYC, Intel Xeon)."]}